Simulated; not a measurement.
{"formula": "Y8P3S4", "space_group": "C2/m", "property": "plasma frequency and Fermi velocity", "method": {"name": "r²SCAN", "program": "The DFT code and BoltzTraP2 26.3.1", "known_error": "In our tests on 28 metals, its plasma frequencies missed the measured ones by 13% in the median and were mostly too high, most of all in the magnets Fe and FeSn, at 1.7 and 2.6 times the measured."}, "notes": ["BoltzTraP2 interpolated the bands from 1234 irreducible k-points. The sums over the Fermi surface are at 300 K, without spin–orbit coupling. The plasma frequency is Drude's, unscreened. All electrons are taken to have one mean free path λ, which isn't calculated. Correlations that make electrons heavier are left out."], "values": {"plasma_frequency_eV": 2.92, "rms_fermi_velocity_1e5_m_per_s": 4.62, "resistivity_times_mean_free_path_1e-16_ohm_m2": 30.0, "lowest_plasma_frequency_eV": 2.8, "highest_plasma_frequency_eV": 3.09, "resistivity_times_mean_free_path_along_best_axis_1e-16_ohm_m2": 27.2, "resistivity_times_mean_free_path_along_worst_axis_1e-16_ohm_m2": 32.4}, "structure": {"cell": {"a": 11.105, "b": 11.134, "c": 7.862, "beta": 134.83}, "sites": [["Y", "4g", 0, 0.247, 0], ["Y", "4h", 0, 0.2522, 0.5], ["Y", "4i", 0.2474, 0, 0.4963], ["Y", "4i", 0.2513, 0, 0.007], ["P", "2a", 0, 0, 0], ["P", "4f", 0.25, 0.25, 0.5], ["S", "2b", 0, 0.5, 0], ["S", "2d", 0, 0.5, 0.5], ["S", "4e", 0.25, 0.25, 0]], "relaxed_in": "r²SCAN", "starting_structure": "a calculated one from the Alexandria database"}, "ground_state": {"method": "r²SCAN", "program": "dft", "energy_above_hull_meV_per_atom": 17, "magnetic_order": "none"}, "notes_on_the_results": {"notes": ["The plasma frequency is 3.09 eV at 15° from the normal to the bc plane, 2.86 along b and 2.80 at 15° from c, with a root mean square of 2.92. On their own k-mesh, these sums have 0.35 states per eV and atom at the Fermi level.", "The resistivity times λ is 27.2 × 10⁻¹⁶ Ω m² at 15° from the normal to the bc plane, 30.8 along b and 32.4 at 15° from c, with a harmonic mean of 30.0."]}, "run_times": {"this_property": ["r²SCAN single point with band energies, 7 runs (15 atoms, 5×5×5 k-mesh): from 14 s (bands at 68 k-points) to 54 s (bands at 1,234 k-points) on 16 vCPUs (AMD EPYC), summing to 3.0 min.", "BoltzTraP2, band interpolation and Boltzmann transport, 4 runs (15 atoms, 5 bands): from 4 s (68 irreducible k-points) to 9 s (1,234 irreducible k-points) on 4 vCPUs (AMD EPYC), summing to 22 s.", "Together these used 49 vCPU-minutes."]}}